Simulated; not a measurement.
{"formula": "CsRb2CoCl5", "space_group": "I4/mcm", "property": "orbital make-up of the electronic states", "method": {"name": "r²SCAN+U+rVV10 (U = 2.3 eV on Co), with Löwdin's projections of the states", "program": "our DFT code", "known_error": "In our tests on eleven compounds of Cr to Ni, VASP's U, which acts on other orbitals than our DFT code's, gave the d states 1 to 9 points more of the valence edge, in one made the lowest empty state another band's, and moved the d states' centre up by up to 0.4 eV and the anion's p down by up to 0.6 in the five where those were compared, while another choice of orbitals often changes a share by 10 to 60% of itself."}, "notes": ["Our DFT code projects the states on free atoms' orbitals, made orthogonal by Löwdin's method, and our own script averages over energy, so counts and shares are approximate.", "A shell's centre is the mean energy of the middle 80% of its filled states, over all its element's atoms, and its marks are the means around their 10% and 90% points. Its count includes its share of the bonds, so a formally empty shell has one too.", "Energies are from the valence-band top, and states are counted down to −12 eV, or −17 for Cs 5p, Rb 4p and Cl 3p. A shell may have gaps between its marks, so its centre is a mean and needn't be a level. Weight in a distant band can pull a mark far out, and the centre too.", "The U lowers the filled states of the shell that it acts on and raises the empty ones, so these figures depend on its size.", "The shares of the highest filled and the lowest empty state are means over any states that are degenerate with them. Those within 0.3 eV can differ, since a flatter band nearby can outweigh that state.", "The rest of the states lies in shells that aren't named, such as most elements' outer s, or in no orbital, as between the atoms. Most metals' empty p shells aren't projected on, so their neighbours' counts and shares take in part of that weight.", "The empty d shell of Cs isn't projected on, so the other atoms' shares take in part of that weight.", "These states are calculated without spin–orbit coupling, which would split Cs 5p and Rb 4p.", "The remaining notes are on the crystal's structure and ground state.", "In our tests on five chlorides and bromides, the gap in r²SCAN with a U was up to 1.5 eV too narrow.", "r²SCAN+U+rVV10 can choose the wrong magnetic order, or give one to a crystal that really has none."], "caution": "The crystal's structure or ground state is in some doubt; see the notes after the results.", "values": {"filled_shells": {"Cs 5p": {"electrons_per_atom": 6.0, "centre_eV": -6.15, "lower_mark_eV": -6.2, "upper_mark_eV": -5.9}, "Rb 4p": {"electrons_per_atom": 6.0, "centre_eV": -8.8, "lower_mark_eV": -9.0, "upper_mark_eV": -8.7}, "Co 3d": {"electrons_per_atom": 7.2, "centre_eV": -2.85, "lower_mark_eV": -4.6, "upper_mark_eV": -0.4}, "Cl 3p": {"electrons_per_atom": 5.7, "centre_eV": -1.41, "lower_mark_eV": -3.1, "upper_mark_eV": -0.2}}, "shares_within_0.3_eV_of_the_valence_band_top_percent": {"Cl 3p": 87, "Co 3d": 11, "the rest": 2}, "shares_within_0.3_eV_of_the_conduction_band_bottom_percent": {"Co 3d": 84, "Cl 3p": 10, "the rest": 6}, "shares_of_the_highest_filled_state_percent": {"Cl 3p": 98, "the rest": 2}, "shares_of_the_lowest_empty_state_percent": {"Co 3d": 86, "Cl 3p": 8, "the rest": 6}}, "structure": {"cell": {"a": 8.762, "c": 14.239}, "sites": [["Cs", "4a", 0, 0, 0.25], ["Rb", "8h", 0.1616, 0.6616, 0], ["Co", "4b", 0, 0.5, 0.25], ["Cl", "4c", 0, 0, 0], ["Cl", "16l", 0.1434, 0.6434, 0.349]], "relaxed_in": "r²SCAN+U+rVV10 (U = 2.3 eV on Co)", "starting_structure": "a calculated one from the Alexandria database"}, "ground_state": {"method": "r²SCAN+U+rVV10", "program": "our DFT code", "energy_above_hull_meV_per_atom": 0, "magnetic_order": "antiferromagnetic", "kind_of_order_is_decided_in_this_method": false}, "notes_on_the_results": {"notes": ["The highest energy at which Cs 5p holds most of the states is −5.99 eV, and the next band begins 1.40 eV above that. The highest energy at which Rb 4p holds most of the states is −8.59 eV, and the next band begins 2.35 eV above that.", "The remaining notes are on the crystal's structure and ground state.", "The magnetic order is undecided, since the lowest states are too close to rank with confidence.", "The gap depends on the order: in r²SCAN+U+rVV10 and on the same k-points, another state, with a net moment of 3.0 μB per formula unit, has a gap that is 0.11 eV narrower.", "The electrons with a U may settle in several states, and this is the lowest that a search found in this cell."]}, "run_times": {"this_property": ["Our DFT code, r²SCAN+U+rVV10 single point with density of states (18 atoms, 4×4×4 k-mesh, 8×8×8 k-mesh for the density of states, spin-polarised): 2.1 min on 16 vCPUs (Intel Xeon)."]}}